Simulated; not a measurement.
{"formula": "Sr6BiSb2I3", "space_group": "C2/m", "property": "orbital make-up of the electronic states", "method": {"name": "r²SCAN+rVV10, with Löwdin's projections of the states", "program": "our DFT code", "known_error": "In our tests on 61 crystals, our DFT code and VASP agreed within 0.05 eV on a centre and 1 point on a share nine times in ten, but another choice of orbitals often changes a share by 10 to 60% of itself, and typically moves a centre by 0.1 eV, or by 0.3 for an early metal's d and 0.7 for a metal's p."}, "notes": ["Our DFT code projects the states on free atoms' orbitals, made orthogonal by Löwdin's method, and our own script averages over energy, so counts and shares are approximate.", "A shell's centre is the mean energy of the middle 80% of its filled states, over all its element's atoms, and its marks are the means around their 10% and 90% points. Its count includes its share of the bonds, so a formally empty shell has one too.", "Energies are from the valence-band top, and states are counted down to −17 eV. A shell may have gaps between its marks, so its centre is a mean and needn't be a level. Weight in a distant band can pull a mark far out, and the centre too.", "The shares of the highest filled and the lowest empty state are means over any states that are degenerate with them. Those within 0.3 eV can differ, since a flatter band nearby can outweigh that state.", "The rest of the states lies in shells that aren't named, such as most elements' outer s, or in no orbital, as between the atoms. Most metals' empty p shells aren't projected on, so their neighbours' counts and shares take in part of that weight.", "The empty d shell of Sr is projected on for the shares, and not for the counts.", "The d shell of Sr is wide enough to take in part of the neighbours' states, so its weight in the filled states can be too high.", "These states are calculated without spin–orbit coupling, which would split Bi 6p, I 5p and Sb 5p.", "The remaining notes are on the crystal's structure and ground state.", "Without spin–orbit coupling, the gap in r²SCAN+rVV10 of a compound of Pb, Bi or Po can be far wider than the real one, as it is in PbTe and Bi₂Te₃.", "With spin–orbit coupling a gap in r²SCAN+rVV10 is usually too narrow, so it needn't be nearer the real one than the gap without."], "values": {"filled_shells": {"Bi 6s": {"electrons_per_atom": 1.8, "centre_eV": -9.33, "lower_mark_eV": -9.3, "upper_mark_eV": -9.2}, "Bi 6p": {"electrons_per_atom": 5.0, "centre_eV": -0.65, "lower_mark_eV": -1.4, "upper_mark_eV": -0.2}, "Sb 5s": {"electrons_per_atom": 1.8, "centre_eV": -7.76, "lower_mark_eV": -7.9, "upper_mark_eV": -7.5}, "Sb 5p": {"electrons_per_atom": 5.0, "centre_eV": -0.82, "lower_mark_eV": -1.5, "upper_mark_eV": -0.3}, "I 5p": {"electrons_per_atom": 5.7, "centre_eV": -4.08, "lower_mark_eV": -4.6, "upper_mark_eV": -3.7}}, "shares_within_0.3_eV_of_the_valence_band_top_percent": {"Sb 5p": 35, "Bi 6p": 33, "Sr 4d": 30, "I 5p": 1, "the rest": 2}, "shares_within_0.3_eV_of_the_conduction_band_bottom_percent": {"Sr 4d": 92, "Sb 5p": 1, "I 5p": 1, "Bi 6p": 1, "the rest": 6}, "shares_of_the_highest_filled_state_percent": {"Sb 5p": 41, "Sr 4d": 28, "Bi 6p": 26, "I 5p": 4, "the rest": 1}, "shares_of_the_lowest_empty_state_percent": {"Sr 4d": 94, "the rest": 5}}, "structure": {"cell": {"a": 8.399, "b": 14.547, "c": 8.269, "beta": 109.78}, "sites": [["Sr", "4i", 0.2651, 0, 0.786], ["Sr", "8j", 0.2395, 0.1682, 0.2138], ["Bi", "2a", 0, 0, 0], ["Sb", "4g", 0, 0.3334, 0], ["I", "2d", 0, 0.5, 0.5], ["I", "4h", 0, 0.1668, 0.5]], "relaxed_in": "r²SCAN+rVV10", "starting_structure": "a calculated one from the Alexandria database"}, "ground_state": {"method": "r²SCAN+rVV10", "program": "our DFT code", "energy_above_hull_meV_per_atom": 11, "magnetic_order": "none"}, "run_times": {"this_property": ["Our DFT code, r²SCAN+rVV10 single point with density of states, 2 runs (12 atoms, 4×4×4 k-mesh, 448-point k-mesh for the density of states): 69 to 73 s each on 16 vCPUs (Intel Xeon).", "Of these, the runs added for the analysis of the shells (methods run: r²SCAN+rVV10) used 18 vCPU-minutes.", "Of these, the runs added for the analysis of the band edges (methods run: r²SCAN+rVV10) used 19 vCPU-minutes.", "A calculation may also rest on runs that weren't added for it."]}}